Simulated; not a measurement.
{"formula": "Fr2MnF4", "space_group": "I4/mmm", "property": "refractive index and optical absorption", "method": {"name": "r²SCAN+U by independent particles, moved to HSE06's gap, without excitons, local fields, phonons or spin–orbit coupling", "program": "dft", "known_error": "We have no test on magnets, and in our tests on 54 other crystals with direct gaps over 1.2 eV, it missed the refractive index measured below the gap by 3% on average."}, "notes": ["In a magnet one shift for all transitions is crude, and those within an ion's own shell, which colour many such crystals, are missing.", "The onsets share the error of HSE06's gap. We have no test on such salts of divalent manganese, and in our tests on ten ionic halides without moments, to which it gave 4 to 6 eV, HSE06 was 1.1 to 2.6 eV narrower than the measured band gap.", "The remaining notes are on the crystal's structure and ground state.", "Nearly all the compounds of Fr from which the hull is built are copies of like elements' compounds, so a missing competing phase is likelier than usual.", "In our tests on five chlorides and bromides, the gap in r²SCAN with a U was up to 1.5 eV too narrow. We have tested no fluoride, whose gap may be several eV too narrow.", "r²SCAN+U can choose the wrong magnetic order, or give one to a crystal that really has none."], "structure": {"cell": {"a": 4.388, "c": 15.113}, "sites": [["Fr", "4e", 0, 0, 0.3513], ["Mn", "2a", 0, 0, 0], ["F", "4c", 0, 0.5, 0], ["F", "4e", 0, 0, 0.1379]], "relaxed_in": "r²SCAN+U (U = 1.7 eV on Mn)", "starting_structure": "a guess, made by putting other elements into another crystal's structure, with its cell estimated from like compounds, by learned potentials and a fit to DFT's volumes"}, "values": {"refractive_index_at_long_wavelengths": 1.6, "electronic_permittivity": 2.57, "refractive_index_at_589_nm": 1.62, "birefringence_at_long_wavelengths": 0.0, "birefringence_at_589_nm": 0.0, "abbe_number": 69, "onset_of_direct_absorption_at_1_per_μm_eV": 6.3, "onset_above_band_gap_eV": 1.76, "onset_of_direct_absorption_at_10_per_μm_eV": 7.62, "direct_absorption_at_589_nm_per_μm": 0, "efficiency_of_an_ideal_solar_cell_0.5_μm_thick_by_direct_absorption_percent": 0.0}, "ground_state": {"method": "r²SCAN+U", "program": "dft", "energy_above_hull_meV_per_atom": 0, "magnetic_order": "antiferromagnetic"}, "notes_on_the_results": {"notes": ["Every transition is moved up by 0.88 eV, which makes the least direct gap 4.63 eV, as in HSE06. The band gap in HSE06 is 4.55 eV, and without phonons nothing is absorbed between the two.", "The transition across r²SCAN+U's least direct gap is forbidden or nearly so: its Kane energy 2|p|²/m is under 0.01 eV. The first transition at that point whose mean Kane energy is 1 eV or more lies 2.67 eV higher.", "Direct absorption that is under 1 per μm, but can still matter in a thick piece, begins at the least direct gap of 4.63 eV.", "The polarisations' onsets lie close together: their spread, from where one reaches 1 per μm to where all do, is 0.07 eV.", "Up to 12 eV, the mean ε₂, smoothed by 0.1 eV, has peaks of 0.84 at 7.9 eV, 2.2 at 9.8 eV and 2.3 at 10.6 eV.", "The remaining notes are on the crystal's structure and ground state.", "Rough estimates put some other structures of this formula higher. They rest partly on a stored DFT result in the DFT code's r²SCAN+U+rVV10, shifted by a fit to the scale of the DFT code's r²SCAN+U, and partly on a structure that a learned potential relaxed, and DFT didn't."]}, "run_times": {"this_property": ["HSE06 single point with band energies (14 atoms, 3×3×3 k-mesh, bands at 6 k-points, spin-polarised): 22 s on 32 vCPUs (AMD EPYC).", "r²SCAN+U single point with independent-particle optics, 2 runs (14 atoms, 144 k-points, spin-polarised): 40 s (1 k-point for the optics, 40 empty bands) and 15 min (66 empty bands, k·p interpolation between the k-points) on 16 vCPUs (Intel Xeon).", "Together these used 4.3 vCPU-hours."]}}